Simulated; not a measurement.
{"formula": "WFe4Al", "space_group": "F-43m", "property": "electric field gradients and quadrupole couplings", "method": {"name": "r²SCAN", "program": "dft", "known_error": "In our tests on 74 crystals, none a known magnet or with a U, 83 quadrupole couplings lay typically 10% from the measured ones, but small ones can be far off, and in four salts with nearly degenerate d orbitals Fe's Mössbauer splittings were mostly 1.6 to 3 times too large."}, "notes": ["The gradients are for atoms at rest. Vzz is the tensor's principal value of largest size.", "Spin–orbit coupling is left out, which can move the gradients at and beside W. In our tests it moved some heavy elements' by next to nothing, and Bi's in Bi₂Se₃ by over half.", "The gradients are those of the magnetic state, whose order, uneven filling of the orbitals or slight distortion can give a site a gradient or an asymmetry that the structure's symmetry forbids. Where it makes a site's atoms differ, the largest is given.", "The remaining notes are on the crystal's structure and ground state.", "r²SCAN puts the magnetic metals Cr, Fe and Co too low in energy beside many of their compounds, so one that has been made can seem unstable, most of all where that element is among its competing phases.", "r²SCAN can give a metal moments that are too large, or that the real one lacks, and can choose the wrong order."], "values": {"sites": {"W": {"Vzz_1e21_V_per_m2": 0.0}, "Fe": {"Vzz_1e21_V_per_m2": -8.63, "asymmetry": 0.0, "Vzz_axis": "along ⟨111⟩"}, "Al": {"Vzz_1e21_V_per_m2": 0.0}}}, "structure": {"cell": {"a": 6.718}, "sites": [["W", "4a", 0, 0, 0], ["Fe", "16e", 0.6249, 0.6249, 0.6249], ["Al", "4c", 0.25, 0.25, 0.25]], "relaxed_in": "r²SCAN", "starting_structure": "a calculated one from the Alexandria database"}, "ground_state": {"method": "r²SCAN", "program": "dft", "energy_above_hull_meV_per_atom": 171, "magnetic_order": "ferrimagnetic"}, "notes_on_the_results": {"notes": ["Among the atoms of Fe, Vzz lies along 4 different directions.", "By Löwdin's projections, Fe's d orbitals hold 6.79 electrons, and dxy + dx²−y² − (dxz + dyz)/2 − dz² is −0.19, with z along the axis of Vzz. These counts move charge from anions to cations, so they compare only between sites with like neighbours, and to about 0.03 electron. A positive imbalance makes Vzz more positive, but uneven p orbitals, which aren't counted, often outweigh it."]}, "run_times": {"this_property": ["r²SCAN single point with electric field gradients, 2 runs (6 atoms, spin-polarised): 80 s (14×14×14 k-mesh) and 3.1 min (17×17×17 k-mesh) on 4 vCPUs (Intel Xeon).", "r²SCAN single point (6 atoms, 11×11×11 k-mesh, spin-polarised): 80 s on 4 vCPUs (Intel Xeon).", "Together these used 23 vCPU-minutes."]}}